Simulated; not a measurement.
{"formula": "CaCd2TeO6", "space_group": "P2_1/c", "property": "orbital make-up of the electronic states", "method": {"name": "r²SCAN, with Löwdin's projections of the states", "program": "our DFT code", "known_error": "In our tests on 61 crystals, our DFT code and VASP agreed within 0.05 eV on a centre and 1 point on a share nine times in ten, but another choice of orbitals often changes a share by 10 to 60% of itself, and typically moves a centre by 0.1 eV, or by 0.3 for an early metal's d and 0.7 for a metal's p."}, "notes": ["Our DFT code projects the states on free atoms' orbitals, made orthogonal by Löwdin's method, and our own script averages over energy, so counts and shares are approximate.", "A shell's centre is the mean energy of the middle 80% of its filled states, over all its element's atoms, and its marks are the means around their 10% and 90% points. Its count includes its share of the bonds, so a formally empty shell has one too.", "What a shell has below the lowest energy that is counted, as in the 2s bands of N, O and F, is left out, so its count can be short.", "In our tests against measurement (in arXiv:1505.05245 and arXiv:2007.11150), r²SCAN put the d states of Zn and Cd 1.6 to 3.2 eV too high.", "Energies are from the valence-band top, and states are counted down to −12 eV, or −17 for Cd 4d and Te 5s. A shell may have gaps between its marks, so its centre is a mean and needn't be a level. Weight in a distant band can pull a mark far out, and the centre too.", "The shares of the highest filled and the lowest empty state are means over any states that are degenerate with them. Those within 0.3 eV can differ, since a flatter band nearby can outweigh that state.", "The empty d shell of Ca is projected on for the shares, and not for the counts.", "The d shell of Ca is wide enough to take in part of the neighbours' states, so its weight in the filled states can be too high.", "These states are calculated without spin–orbit coupling, which would split Te 5p.", "The remaining notes are on the crystal's structure and ground state.", "The gap of an oxide of Zn, Cd, In or tetravalent Sn in r²SCAN is often half the real one."], "caution": "Some of these results are doubtful; see the notes after them.", "structure": {"cell": {"a": 5.54, "b": 5.706, "c": 9.772, "beta": 124.48}, "sites": [["Ca", "2a", 0, 0, 0], ["Cd", "4e", 0.2503, 0.0438, 0.74], ["Te", "2d", 0.5, 0, 0.5], ["O", "4e", 0.1608, 0.0771, 0.2785], ["O", "4e", 0.2587, 0.6724, 0.0468], ["O", "4e", 0.4196, 0.2222, 0.0822]], "relaxed_in": "r²SCAN", "starting_structure": "a calculated one from the Alexandria database"}, "values": {"filled_shells": {"Cd 4d": {"electrons_per_atom": 9.9, "centre_eV": -6.29, "lower_mark_eV": -6.7, "upper_mark_eV": -4.8}, "Te 5s": {"electrons_per_atom": 0.7, "centre_eV": -9.02, "lower_mark_eV": -9.2, "upper_mark_eV": -8.2}, "Te 5p": {"electrons_per_atom": 1.2, "centre_eV": -4.82, "lower_mark_eV": -6.6, "upper_mark_eV": -3.6}, "O 2p": {"electrons_per_atom": 5.2, "centre_eV": -2.02, "lower_mark_eV": -5.4, "upper_mark_eV": -0.3}}, "shares_within_0.3_eV_of_the_valence_band_top_percent": {"O 2p": 93, "Cd 4d": 4, "Ca 3d": 1, "the rest": 1}, "shares_within_0.3_eV_of_the_conduction_band_bottom_percent": {"O 2p": 16, "Te 5s": 8, "the rest": 77}, "shares_of_the_highest_filled_state_percent": {"O 2p": 93, "Cd 4d": 5, "the rest": 1}, "shares_of_the_lowest_empty_state_percent": {"O 2p": 12, "Te 5s": 7, "the rest": 81}}, "ground_state": {"method": "r²SCAN", "program": "our DFT code", "energy_above_hull_meV_per_atom": 3, "magnetic_order": "none"}, "notes_on_the_results": {"notes": ["The rest of the states lies in shells that aren't named, such as most elements' outer s, or in no orbital, as between the atoms. At the conduction-band bottom it is so large that the named shells are a poor description. Most metals' empty p shells aren't projected on, so their neighbours' counts and shares take in part of that weight."]}, "run_times": {"this_property": ["Our DFT code, r²SCAN single point with density of states, 2 runs (20 atoms, 75 k-points, 700-point k-mesh for the density of states): 44 to 59 s each on 16 vCPUs (Intel Xeon).", "Of these, the runs added for the analysis of the shells (methods run: r²SCAN) used 12 vCPU-minutes.", "Of these, the runs added for the analysis of the band edges (methods run: r²SCAN) used 16 vCPU-minutes.", "A calculation may also rest on runs that weren't added for it."]}}